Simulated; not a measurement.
{"formula": "RbEu3F10", "space_group": "Fm-3m", "property": "effective masses", "method": {"name": "r²SCAN without spin–orbit coupling or phonons, as the bare bands' conductivity masses, averaged over each edge's carriers at 300 K", "program": "The DFT code and BoltzTraP2 26.3.1", "known_error": "We have no test on magnets or on bands as narrow as its electrons' and holes', whose masses depend strongly on the functional, and whose real carriers often hop as small polarons."}, "notes": ["The distance to the next band is the least at one k-point, among the states within 0.1 eV of the edge.", "A density-of-states mass is that of one band with both spins which would hold as many carriers.", "Spin–orbit coupling on its heavy atoms can change the masses markedly.", "The moments are held in their order, which a real crystal may have lost at 300 K. Another order, even of nearly the same energy, can halve or double a heavy mass.", "Values are capped at 50 mₑ. A heavier mass is only rough, and the interpolation's noise can make it far too light.", "The remaining notes are on the crystal's structure and ground state.", "r²SCAN puts Eu's filled 4f levels too high, which narrows the gap of a compound of divalent Eu or closes it, and its volume can be 5% too small. It also binds trivalent Eu too weakly, by about 0.6 eV for each Eu atom beyond its usual error, in our test against measurement.", "Beside the open 4f shell of trivalent Ce, Eu or Yb, the gap in r²SCAN usually opens at the 4f levels, and was 4 to 8 times too narrow in our tests on five oxides.", "r²SCAN can choose the wrong magnetic order, or give one to a crystal that really has none."], "caution": "Some of these results are doubtful; see the notes after them.", "structure": {"cell": {"a": 11.85}, "sites": [["Rb", "8c", 0.25, 0.25, 0.25], ["Eu", "24e", 0.2601, 0, 0], ["F", "32f", 0.3886, 0.3886, 0.3886], ["F", "48h", 0, 0.1652, 0.1652]], "relaxed_in": "r²SCAN", "starting_structure": "a measured one from the Crystallography Open Database"}, "values": {"electron_mass_mₑ": "over 50", "electron_density_of_states_mass_mₑ": 24, "effective_density_of_conduction_states_at_300_K_per_cm3": 2.9e+21, "conduction_bottom_at": "Γ", "distance_to_the_next_conduction_band_of_its_spin_eV": 0.0, "distance_to_the_conduction_bottom_of_the_other_spin_eV": 3.76, "hole_mass_mₑ": "over 50", "hole_density_of_states_mass_mₑ": 40, "effective_density_of_valence_states_at_300_K_per_cm3": 6.4e+21, "valence_top_at": "X", "distance_to_the_next_valence_band_of_its_spin_eV": 0.0, "distance_to_the_valence_top_of_the_other_spin_eV": 1.27}, "ground_state": {"method": "r²SCAN", "program": "dft", "energy_above_hull_meV_per_atom": 0, "magnetic_order": "ferromagnetic", "kind_of_order_is_decided_in_this_method": false}, "notes_on_the_results": {"notes": ["Electrons, whose edge lies at Γ: 250 mₑ in all directions. Their density-of-states mass, that of one band with both spins which would hold as many carriers as all their valleys do, is 24.0 mₑ. Two bands of one spin meet at the edge. The other spin's edge lies about 3.76 eV higher.", "The valence band comes within 0.02 eV of its top at Γ too.", "Holes, whose edge lies at X: 200 mₑ in all directions. Their band comes within 0.02 eV of that edge at Γ, where the gap counts as direct. Their density-of-states mass, that of one band with both spins which would hold as many carriers as all their valleys do, is 40.2 mₑ. At the edge's own wavevector, the next band of its spin lies 0.01 eV lower. Among the states within 0.1 eV of the edge, that vertical distance falls to zero. The other spin's edge lies about 1.27 eV lower.", "The gap of these bands, 0.91 eV, is well under HSE06's, 5.12, so their edges may be other states than the real ones, or have other shapes.", "A check of the slopes at some points suggests that the interpolation makes the holes about 8% too heavy.", "The remaining notes are on the crystal's structure and ground state.", "Its Eu has a moment of about 6 μB, which marks it as trivalent, or nearly so. The real trivalent ion has no moment in its ground state, since its orbital moment, which is left out here, cancels its spin. r²SCAN also puts its one empty majority-spin 4f level at or just above the Fermi level, which closes any real gap or makes it far too narrow.", "The magnetic order is undecided, since the lowest states are too close to rank with confidence."]}, "run_times": {"this_property": ["r²SCAN single point with band energies, 6 runs (28 atoms, 128 k-points, spin-polarised): from 16 s (bands at 10 k-points) to 1.9 min (bands at 160 k-points) on 16 vCPUs (AMD EPYC), summing to 7.6 min.", "BoltzTraP2, band interpolation and Boltzmann transport (28 atoms, 24 bands, 16 irreducible k-points): 8 s on 4 vCPUs (AMD EPYC).", "Together these used 2.0 vCPU-hours."]}}